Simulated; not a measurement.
{"material": "amorphous SiO₂/largely crystalline HfO₂ with an oxide layer of 75% Ge and 25% Sr", "family": "dipole layers between amorphous silica and largely crystalline hafnia", "design": {"dopant": "Ge", "codopant": "Sr", "share": 25}, "added_cations_1e14_per_cm2": {"Ge": 5.44, "Sr": 1.81}, "method": "Learned potentials made this structure. NEP89 quenched the two films, and PET-MAD relaxed them, and then, with every mass set to 25 u, melted the middle of the stack at 5000 K, held it at 3200 K for 4.5 ps, cooled it to 1400 K in 9 ps and then to 100 K, and relaxed it. r²SCAN at 500 eV (PAW, Γ point, dipole correction) then relaxed it for up to 12 steps, towards 0.12 eV/Å. Atoms tagged 0 stayed where the potentials put them, and those tagged 2 moved as one body. The undoped stacks' and crystalline oxides' values were calculated beforehand in the DFT code, with the same PAW files. A threshold shift is the vacuum step of a blank, which is the same stack with a layer of HfO₂, less this stack's.", "check_against_measurements": "This method missed its check: for six elements, differences between mean shifts were 0.32 V off, where 0.25 was allowed and predicting no change gives 0.44. That supports a large change's direction, and not its size. The other quantities are unchecked. No measured shift was compared for Ge. Measured with Sr alone, in other stacks: the most negative of five caps of unknown dose (Kirsch et al., Applied Physics Letters, 2008), whose shifts were 0.25 to 0.6 V in size (Sivasubramani et al., VLSI Symposium 2007).", "limits": "There is no silicon channel, gate metal or fixed charge, and the layer was put at the interface by hand. The potentials have no explicit long-range electrostatics. PET-MAD's energies favour large dipoles more than r²SCAN's do, so it probably exaggerates differences between layers. The slab's free faces can set its gap. The melt's height is fixed by an assumed volume for each oxide, which the added thickness mostly repeats.", "note": "This is one small glass. Its step scatters from glass to glass by 0.6 to 1.2 V, depending on the layer, so only the mean of many is a prediction. A state's shares are as the DFT code divides it among the atoms, and another division would give other shares.", "zero_of_the_shifts": "The blank only adds HfO₂ to HfO₂, which should shift nothing, yet its vacuum step lies 0.26 ± 0.05 V from that of the stack with no layer, for an unknown cause. So the zero of these shifts is unsure by about that much, and those from the blank were mostly more negative than the measured ones.", "threshold_shift_of_all_cells_V": {"mean": -0.5, "standard_error": 0.07, "cells": 128, "mean_from_the_stack_with_no_layer": -0.235}, "r2SCAN": {"vacuum_step_hafnia_less_silica_eV": -1.443, "slab_gap_eV": 3.531, "highest_filled_state_shares": {"O": 0.94, "Si": 0.04, "Hf": 0.0, "Ge": 0.0, "Sr": 0.01}, "lowest_empty_state_shares": {"O": 0.59, "Si": 0.01, "Hf": 0.18, "Ge": 0.21, "Sr": 0.01}, "threshold_shift_V": -0.411, "largest_force_left_eV_per_angstrom": 0.067, "dopants": {"Ge": {"effective_coordination_number": 4.1, "oxygen_bond_angstrom": 1.766, "share_of_its_oxygens_on_Si": 0.3, "share_of_its_oxygens_on_Hf": 0.61}, "Sr": {"effective_coordination_number": 4.07, "oxygen_bond_angstrom": 2.514, "share_of_its_oxygens_on_Si": 0.75, "share_of_its_oxygens_on_Hf": 0.25}}, "Si_O_Si_bridges": 41, "oxygens_on_one_Si": 14, "O_O_bonds": 0}, "structure_from_the_learned_potentials": {"cell_angstrom": [10.5, 10.5, 29.0], "elements": "O O O O O O O O O O Si O O Si O Si O Si Si Si O O Si O Si Si O O O O O O O O O Si Si Si Si O O O O Si Si Si Si O O O O O O Si O Si Si Si O Si Si O O O Si O O O O O O O Hf O O Hf O O O Hf Hf O Hf O Hf Hf Hf Hf O Hf O O Hf O O O Hf Hf Hf O O O O O O O O O O O O Hf Hf O Hf Hf O O O Hf O O Hf O O O O O Hf O O O O O O Hf O O Hf O O O O Hf O O Ge Ge O O Ge O O O O O O Sr O O O O Ge Ge Sr Ge", "tags": "0000001010011001100101110011100000010111111100110101001010111010101111111112112222111122112121221122222111122212112212111111212121221221221122221111111111111111111111", "positions_angstrom": [[5.554, 1.892, 6.248], [6.562, 4.452, 5.739], [10.26, 9.547, 7.685], [0.335, 1.472, 8.804], [4.855, 10.169, 7.612], [3.696, 0.195, 5.271], [2.663, 6.964, 12.788], [0.95, 10.071, 5.358], [0.495, 2.348, 15.679], [6.982, 8.707, 7.713], [5.445, 3.518, 6.542], [5.373, 7.224, 12.157], [6.395, 1.533, 9.955], [2.313, 3.588, 6.175], [0.058, 5.784, 7.95], [3.404, 7.167, 9.516], [3.548, 5.67, 9.931], [0.138, 5.9, 6.336], [1.889, 1.726, 8.407], [6.823, 7.325, 12.879], [4.656, 7.613, 8.517], [3.434, 8.276, 10.757], [10.246, 9.08, 16.22], [8.072, 3.336, 9.054], [2.177, 0.62, 5.731], [10.296, 10.442, 9.013], [8.424, 2.062, 11.372], [0.375, 1.607, 11.432], [6.717, 10.314, 12.168], [8.821, 9.131, 5.654], [3.919, 3.954, 6.084], [5.776, 3.847, 8.132], [0.394, 7.495, 5.986], [2.238, 0.575, 7.34], [6.264, 9.827, 5.472], [5.809, 0.374, 10.95], [7.304, 8.705, 6.099], [1.607, 0.687, 10.926], [0.497, 6.699, 9.353], [0.363, 9.57, 17.681], [8.736, 0.483, 9.326], [8.115, 7.543, 11.884], [6.641, 5.036, 10.446], [1.116, 6.615, 12.372], [7.601, 5.665, 6.182], [6.919, 4.729, 8.936], [9.504, 1.037, 12.072], [2.313, 0.234, 12.28], [7.612, 5.646, 7.804], [1.879, 7.408, 8.879], [9.173, 5.46, 5.735], [9.482, 1.548, 13.594], [2.057, 3.175, 7.723], [10.387, 9.056, 6.142], [0.904, 9.943, 10.106], [5.102, 0.3, 6.128], [9.471, 8.351, 11.447], [5.566, 8.991, 8.478], [0.782, 5.943, 10.862], [9.947, 1.269, 15.139], [7.979, 1.902, 9.771], [7.103, 7.134, 5.645], [7.007, 5.926, 13.636], [1.957, 2.213, 5.309], [3.908, 7.936, 12.265], [1.336, 4.87, 5.825], [5.668, 9.583, 9.977], [9.297, 9.953, 11.769], [0.384, 5.727, 13.574], [9.824, 7.798, 9.901], [2.604, 1.533, 9.87], [4.662, 1.177, 11.768], [6.838, 2.138, 15.836], [5.404, 6.864, 15.982], [8.284, 6.799, 20.098], [1.401, 7.052, 22.196], [4.251, 9.222, 13.25], [9.615, 4.164, 17.871], [8.401, 5.687, 23.672], [10.151, 4.388, 23.301], [4.903, 1.803, 22.199], [4.903, 5.684, 23.668], [10.052, 5.466, 19.541], [8.475, 1.578, 20.13], [1.015, 3.339, 17.335], [8.241, 8.041, 18.317], [6.649, 9.636, 23.298], [6.654, 4.391, 23.299], [10.136, 7.08, 18.356], [6.781, 0.391, 19.487], [6.65, 8.164, 21.906], [3.087, 3.921, 17.72], [1.4, 1.802, 22.2], [1.263, 4.389, 19.313], [1.4, 8.492, 23.721], [8.399, 0.434, 23.676], [4.8, 8.04, 17.45], [10.303, 0.286, 19.578], [10.149, 9.638, 23.299], [3.152, 2.913, 21.915], [10.151, 2.914, 21.913], [8.398, 8.493, 23.718], [4.904, 3.244, 23.726], [3.401, 9.131, 18.676], [8.705, 8.734, 16.522], [4.901, 6.65, 20.016], [5.008, 4.124, 19.335], [4.898, 0.434, 23.671], [10.151, 8.163, 21.909], [3.151, 8.165, 21.909], [3.15, 1.226, 14.751], [8.4, 7.052, 22.194], [3.091, 5.396, 19.462], [3.112, 6.754, 17.981], [4.9, 7.052, 22.194], [3.152, 4.388, 23.301], [1.43, 1.55, 20.124], [1.402, 5.683, 23.67], [0.245, 7.987, 12.373], [6.582, 5.523, 19.648], [8.581, 1.301, 15.986], [6.844, 8.476, 14.044], [1.57, 8.092, 18.559], [6.986, 6.462, 17.904], [8.402, 3.245, 23.726], [8.557, 9.662, 19.5], [10.148, 5.635, 21.714], [7.196, 1.978, 18.094], [8.401, 1.801, 22.201], [4.907, 1.121, 19.907], [1.4, 3.241, 23.729], [3.143, 0.386, 21.715], [3.1, 3.129, 12.655], [3.151, 5.637, 21.715], [10.147, 0.385, 21.716], [2.993, 0.36, 19.587], [4.9, 8.492, 23.722], [6.648, 0.386, 21.715], [6.942, 5.585, 15.655], [6.313, 9.18, 18.403], [1.398, 0.433, 23.673], [6.653, 5.636, 21.711], [6.654, 2.914, 21.912], [3.149, 9.639, 23.299], [1.329, 9.503, 19.985], [2.552, 1.125, 17.648], [8.682, 2.813, 18.718], [3.622, 0.655, 16.311], [10.145, 1.835, 18.266], [4.936, 1.788, 16.928], [0.103, 6.095, 15.342], [8.896, 5.976, 15.635], [1.506, 6.756, 20.088], [7.338, 3.657, 14.73], [0.632, 7.754, 15.792], [5.961, 0.74, 14.694], [8.213, 4.205, 19.802], [8.456, 4.335, 12.567], [4.236, 9.53, 16.245], [6.03, 4.047, 16.786], [1.062, 5.023, 16.283], [0.02, 10.244, 15.146], [4.726, 3.382, 17.734], [5.872, 9.866, 13.657], [4.392, 3.724, 10.714], [3.329, 1.502, 13.009]]}, "structure_after_r2SCAN": {"cell_angstrom": [10.5, 10.5, 29.0], "elements": "O O O O O O O O O O Si O O Si O Si O Si Si Si O O Si O Si Si O O O O O O O O O Si Si Si Si O O O O Si Si Si Si O O O O O O Si O Si Si Si O Si Si O O O Si O O O O O O O Hf O O Hf O O O Hf Hf O Hf O Hf Hf Hf Hf O Hf O O Hf O O O Hf Hf Hf O O O O O O O O O O O O Hf Hf O Hf Hf O O O Hf O O Hf O O O O O Hf O O O O O O Hf O O Hf O O O O Hf O O Ge Ge O O Ge O O O O O O Sr O O O O Ge Ge Sr Ge", "tags": "0000001010011001100101110011100000010111111100110101001010111010101111111112112222111122112121221122222111122212112212111111212121221221221122221111111111111111111111", "positions_angstrom": [[5.554, 1.892, 6.248], [6.562, 4.452, 5.739], [10.26, 9.547, 7.685], [0.335, 1.472, 8.804], [4.855, 10.169, 7.612], [3.696, 0.195, 5.271], [2.694, 6.722, 12.75], [0.95, 10.071, 5.358], [0.787, 1.676, 15.475], [6.982, 8.707, 7.713], [5.445, 3.518, 6.542], [5.38, 6.861, 12.147], [6.414, 1.473, 9.969], [2.313, 3.588, 6.175], [0.058, 5.784, 7.95], [3.448, 7.058, 9.475], [3.62, 5.55, 9.848], [0.138, 5.9, 6.336], [1.889, 1.726, 8.407], [6.883, 6.932, 12.769], [4.656, 7.613, 8.517], [3.466, 8.094, 10.765], [10.489, 8.46, 16.015], [8.086, 3.31, 9.112], [2.177, 0.62, 5.731], [10.296, 10.442, 9.013], [8.462, 1.881, 11.378], [0.392, 1.434, 11.438], [6.814, 10.139, 12.099], [8.821, 9.131, 5.654], [3.919, 3.954, 6.084], [5.776, 3.847, 8.132], [0.394, 7.495, 5.986], [2.238, 0.575, 7.34], [6.264, 9.827, 5.472], [5.866, 0.291, 10.959], [7.304, 8.705, 6.099], [1.663, 0.584, 10.893], [0.566, 6.602, 9.312], [0.63, 8.927, 17.464], [8.734, 0.447, 9.294], [8.137, 7.263, 11.751], [6.665, 5.018, 10.45], [1.166, 6.362, 12.294], [7.601, 5.665, 6.182], [6.919, 4.729, 8.936], [9.521, 0.777, 11.999], [2.402, 0.088, 12.211], [7.612, 5.646, 7.804], [1.938, 7.316, 8.843], [9.173, 5.46, 5.735], [9.517, 1.069, 13.558], [2.057, 3.175, 7.723], [10.387, 9.056, 6.142], [0.95, 9.882, 10.028], [5.102, 0.3, 6.128], [9.491, 8.103, 11.393], [5.566, 8.991, 8.478], [0.854, 5.765, 10.763], [10.15, 0.667, 15.002], [7.987, 1.849, 9.773], [7.103, 7.134, 5.645], [7.176, 5.534, 13.492], [1.957, 2.213, 5.309], [3.957, 7.665, 12.231], [1.336, 4.87, 5.825], [5.635, 9.533, 9.983], [9.337, 9.71, 11.621], [0.501, 5.314, 13.391], [9.893, 7.651, 9.857], [2.616, 1.501, 9.865], [4.766, 1.089, 11.822], [7.124, 1.625, 15.709], [5.563, 6.222, 15.718], [8.553, 6.045, 19.845], [1.696, 6.238, 21.962], [4.354, 8.965, 13.154], [9.883, 3.472, 17.635], [8.696, 4.873, 23.437], [10.446, 3.573, 23.066], [5.198, 0.989, 21.965], [5.198, 4.87, 23.434], [10.334, 4.742, 19.3], [8.791, 0.824, 19.902], [1.312, 2.678, 17.103], [8.507, 7.344, 18.103], [6.944, 8.822, 23.064], [6.949, 3.577, 23.064], [10.408, 6.375, 18.125], [7.071, -0.322, 19.261], [6.944, 7.349, 21.672], [3.378, 3.271, 17.49], [1.695, 0.987, 21.966], [1.537, 3.66, 19.078], [1.695, 7.678, 23.487], [8.694, -0.38, 23.441], [5.077, 7.383, 17.217], [10.601, -0.442, 19.332], [10.444, 8.824, 23.065], [3.447, 2.099, 21.68], [10.446, 2.099, 21.678], [8.693, 7.679, 23.484], [5.199, 2.43, 23.491], [3.664, 8.422, 18.395], [8.962, 8.071, 16.322], [5.198, 5.907, 19.802], [5.246, 3.387, 19.215], [5.192, -0.38, 23.436], [10.446, 7.349, 21.674], [3.446, 7.35, 21.674], [3.406, 0.836, 14.696], [8.695, 6.237, 21.959], [3.364, 4.687, 19.233], [3.396, 6.053, 17.764], [5.195, 6.238, 21.96], [3.447, 3.573, 23.067], [1.728, 0.782, 19.904], [1.697, 4.869, 23.435], [0.219, 7.686, 12.371], [6.858, 4.782, 19.399], [8.847, 0.748, 15.937], [6.946, 8.102, 13.91], [1.832, 7.371, 18.309], [7.168, 5.846, 17.671], [8.697, 2.43, 23.491], [8.841, 8.938, 19.279], [10.443, 4.821, 21.479], [7.458, 1.318, 17.942], [8.696, 0.987, 21.966], [5.197, 0.371, 19.714], [1.695, 2.427, 23.494], [3.438, -0.428, 21.48], [3.137, 2.96, 12.766], [3.446, 4.822, 21.48], [10.442, -0.429, 21.481], [3.287, -0.383, 19.358], [5.195, 7.678, 23.488], [6.943, -0.428, 21.48], [7.143, 5.003, 15.49], [6.595, 8.498, 18.178], [1.693, -0.381, 23.439], [6.948, 4.822, 21.477], [6.949, 2.1, 21.677], [3.444, 8.825, 23.065], [1.616, 8.748, 19.743], [2.854, 0.449, 17.468], [8.988, 2.096, 18.512], [3.946, 0.05, 16.13], [10.479, 1.171, 18.084], [5.252, 1.142, 16.81], [0.326, 5.497, 15.194], [9.12, 5.361, 15.461], [1.78, 6.013, 19.842], [7.512, 3.163, 14.552], [0.904, 7.141, 15.626], [6.155, 0.305, 14.626], [8.507, 3.475, 19.594], [8.735, 4.137, 12.4], [4.569, 8.934, 16.017], [6.335, 3.453, 16.743], [1.307, 4.381, 16.051], [0.182, 9.628, 14.927], [5.002, 2.698, 17.602], [6.003, 9.502, 13.534], [4.46, 3.694, 10.85], [3.408, 1.321, 13.008]]}, "run_times": ["melt and quench of 2 cells with the learned potential PET-MAD, 64 runs (166 atoms): 2,012 to 7,295 s each on 4 vCPUs (AMD EPYC, Intel Xeon).", "r²SCAN relaxation, 128 runs (166 atoms): 103 to 1,021 s each on 16 vCPUs (AMD EPYC, Intel Xeon).", "HSE06 single point, 4 runs (166 atoms): 735 to 802 s each on 16 vCPUs (AMD EPYC, Intel Xeon)."]}